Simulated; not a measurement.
{"material": "amorphous As₂₈Sb₂₀Se₅₂", "family": "chalcogenide glasses", "design": {"Ge": 0, "As": 28, "Sb": 20, "Si": 0, "Ga": 0, "chalcogens": {"Se": 100}}, "nominal_atomic_percent": {"As": 28, "Sb": 20, "Se": 52.0}, "method": "One small cell of this glass, which a learned potential quenched from the melt. r²SCAN-D3 in the DFT code relaxed the atoms without spin, in a cell whose volume the potential had set, and HSE06 was run on the result. A gap lies between a cell's highest filled and lowest empty levels at Γ. The gap without tail states leaves about four orbitals per hundred atoms out of each band. The formation energy is from the elements' crystals, with no correction. The quench is many orders of magnitude faster than any real melt's, and the glass has no hydrogen or pores, so a deposited film may be denser or lighter. This composition may crystallise or unmix when it is really melted. In tests r²SCAN-D3 lowered the potential's resting cells by 20 to 75 meV/atom, so the potential's structures are approximate. No glass with Sb and without Ge was compared with measurements. In such selenides this potential has given Sb four Se at 2.72 Å, where measured Ge–Ga–Sb–Se glasses have three at 2.58 Å, so this network may be its artefact.", "check_against_measurements": "None of these values has been checked against measurements.", "atoms_in_the_cell": {"As": 22, "Sb": 16, "Se": 41}, "shows_crystalline_order": false, "formation_energy_ev_per_atom": -0.069, "r2scan_gap_ev": 0.343, "r2scan_gap_without_tail_states_ev": 1.441, "hse06_gap_ev": 0.494, "hse06_gap_without_tail_states_ev": 1.846, "relaxation": {"converged": true, "steps": 17, "energy_change_ev": -1.523, "largest_force_left_ev_per_angstrom": 0.056}, "structure_from_the_learned_potential": {"cubic_cell_side_angstrom": 13.395, "positions_angstrom": {"As": [[7.338, 11.506, 0.962], [3.809, 11.251, 9.447], [6.861, 11.357, 7.08], [10.609, 3.493, 8.389], [8.324, 6.091, 4.09], [7.141, 5.289, 6.206], [10.122, 7.405, 11.096], [11.384, 2.617, 0.912], [2.019, 9.519, 2.83], [2.064, 12.962, 10.121], [9.077, 4.044, 10.272], [8.774, 6.322, 9.308], [3.631, 10.469, 12.678], [3.183, 7.687, 7.718], [9.626, 9.326, 7.854], [2.676, 9.908, 6.624], [13.227, 9.153, 1.62], [7.889, 0.843, 9.151], [9.738, 1.295, 7.518], [7.01, 3.153, 9.254], [0.762, 7.633, 8.392], [7.3, 7.582, 0.673]], "Sb": [[2.63, 6.481, 5.373], [9.632, 10.319, 2.158], [7.886, 8.793, 11.688], [5.073, 7.741, 4.277], [5.763, 2.938, 3.374], [0.019, 0.654, 7.318], [4.311, 4.703, 11.431], [11.155, 0.259, 11.724], [2.788, 2.584, 1.192], [9.014, 11.97, 5.477], [1.346, 4.263, 9.056], [13.392, 10.302, 11.773], [10.503, 3.347, 4.537], [0.369, 5.681, 0.684], [4.286, 12.782, 2.455], [0.21, 0.867, 3.705]], "Se": [[5.939, 2.649, 11.328], [2.203, 3.289, 12.031], [6.091, 9.525, 1.533], [11.053, 11.228, 12.704], [2.462, 0.922, 8.159], [0.755, 3.97, 2.553], [12.321, 2.539, 9.702], [6.87, 12.793, 2.932], [12.645, 7.05, 2.596], [8.749, 4.136, 2.702], [10.947, 11.115, 6.981], [4.454, 10.192, 5.025], [0.082, 11.749, 9.52], [0.187, 5.675, 7.065], [2.912, 9.35, 10.636], [1.704, 11.904, 13.071], [6.412, 7.524, 6.634], [11.018, 0.762, 3.528], [8.43, 2.326, 5.805], [5.164, 11.831, 11.363], [11.239, 8.944, 9.635], [0.624, 12.342, 5.42], [3.1, 7.584, 2.092], [13.034, 1.132, 13.299], [8.658, 9.605, 4.453], [11.591, 4.673, 13.005], [9.488, 1.544, 13.225], [1.088, 8.71, 5.104], [0.862, 6.398, 10.455], [3.654, 1.415, 3.996], [8.074, 10.739, 9.074], [6.678, 6.965, 10.309], [5.045, 4.324, 5.492], [4.689, 0.827, 0.363], [0.233, 2.659, 5.625], [9.585, 7.825, 1.369], [10.276, 6.008, 5.414], [12.148, 10.648, 3.109], [4.528, 4.468, 1.657], [3.95, 4.79, 8.837], [6.146, 0.18, 7.646]]}}, "structure_relaxed_by_dft": {"cubic_cell_side_angstrom": 13.395, "positions_angstrom": {"As": [[7.862, 11.533, 1.133], [3.745, 11.24, 9.636], [7.029, 11.293, 7.624], [10.518, 3.521, 8.283], [8.51, 6.042, 4.391], [6.935, 5.267, 6.373], [10.086, 7.466, 11.159], [11.282, 2.663, 0.744], [1.927, 9.693, 2.859], [2.056, 13.013, 10.311], [9.08, 4.138, 10.247], [8.767, 6.422, 9.318], [3.648, 10.288, 12.839], [3.329, 7.403, 7.512], [9.794, 9.494, 8.096], [2.772, 9.729, 6.505], [13.146, 9.192, 1.737], [7.791, 1.027, 9.519], [9.515, 1.319, 7.734], [6.916, 3.352, 9.364], [0.856, 7.438, 8.193], [7.277, 7.702, 0.586]], "Sb": [[2.959, 6.255, 5.052], [9.619, 9.988, 2.562], [7.921, 8.995, 11.691], [5.165, 7.803, 4.129], [5.654, 2.685, 2.689], [13.354, 0.462, 7.122], [4.068, 5.164, 11.318], [11.038, 0.235, 11.585], [2.523, 2.591, 0.818], [8.972, 11.905, 5.683], [1.213, 4.065, 8.885], [13.259, 10.317, 11.965], [10.387, 2.984, 4.67], [0.048, 5.768, 0.485], [4.576, 12.742, 2.173], [0.175, 0.858, 3.528]], "Se": [[6.15, 3.6, 11.632], [2.222, 3.31, 11.73], [6.305, 9.706, 1.494], [11.018, 11.284, 12.864], [2.334, 0.673, 8.129], [0.499, 3.845, 2.105], [12.333, 2.498, 9.452], [7.083, 12.711, 3.065], [12.576, 7.045, 2.607], [8.883, 4.109, 2.873], [11.117, 11.03, 6.876], [4.533, 10.193, 4.982], [0.011, 11.848, 9.8], [0.152, 5.529, 6.942], [2.875, 9.257, 10.769], [1.679, 11.717, 13.328], [6.274, 7.536, 6.596], [10.941, 0.678, 3.512], [8.197, 2.136, 5.886], [5.146, 11.743, 11.535], [11.436, 8.814, 9.698], [0.825, 12.297, 5.071], [3.048, 7.938, 1.808], [12.932, 1.212, 13.061], [8.409, 9.513, 4.742], [11.319, 4.695, 12.794], [9.353, 1.553, 13.062], [1.208, 8.623, 5.001], [0.841, 6.258, 10.287], [3.844, 1.119, 3.882], [8.578, 11.143, 9.441], [6.657, 7.31, 10.146], [4.967, 4.303, 5.393], [5.282, 1.14, 0.456], [0.408, 2.509, 5.556], [9.569, 7.694, 1.463], [10.414, 6.241, 5.592], [11.983, 10.579, 3.328], [4.163, 4.492, 1.549], [4.007, 4.9, 8.733], [6.086, 0.071, 8.112]]}}, "run_times": ["a learned potential's quench at 0.5 K/ps in LAMMPS, 4 melts to a run, 4 runs (400 atoms): 7,382 to 7,442 s each on 4 vCPUs (AMD EPYC).", "a learned potential's quench of 6 small cells in LAMMPS (79 atoms): 211 s on 4 vCPUs (AMD EPYC).", "r²SCAN-D3 relaxation, 6 runs (79 to 80 atoms): 166 to 687 s each on 16 vCPUs (AMD EPYC, Intel Xeon).", "r²SCAN-D3 single point, 6 runs (79 to 80 atoms): 14 to 32 s each on 16 vCPUs (AMD EPYC, Intel Xeon).", "HSE06 single point, 6 runs (79 to 80 atoms): 218 to 525 s each on 16 vCPUs (AMD EPYC, Intel Xeon)."]}